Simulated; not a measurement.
{"formula": "CsEu2Cl5", "space_group": "I4/mcm", "property": "magnetocrystalline anisotropy and orbital moments", "method": {"name": "r²SCAN with spin–orbit coupling, in the projected form, by second variation, and then self-consistently, without the spins' canting", "program": "dft", "known_error": "On insulators of Gd and Eu in our tests, the results that passed our checks missed the measured anisotropy by up to 0.4 meV for each such atom. r²SCAN has no unique form for spins that can tilt. On 60 random magnets with small cells, in the DFT code but with older PAW data and coarser k-meshes, the spin–orbit part in its multicollinear form, which we trust less, differed from the projected form's by a median of 21%, and had the other sign for 6."}, "notes": ["These values belong to the calculated collinear order, which may well not be the real one, and another order would have others.", "The anisotropy field is 2K/M, the magnetic hardness is √(K/μ₀M²), and the bound on the energy product is for a coercivity as large as that field.", "A half-filled f shell has next to no orbital moment, so its own anisotropy is small. In our tests on gadolinium and on compounds of it and of europium, the results that passed our checks missed the measured anisotropy by up to 0.4 meV for each such atom in insulators, in r²SCAN, and by up to 1.8 in metals, in PBEsol. Semilocal functionals put europium's filled f levels too high, so where they come near the Fermi level the miss can be larger. In our tests on its compounds they mostly came so near that no result passed them.", "The anisotropy is for 0 K, and includes the dipolar energy. We haven't tested the orbital moments against measurements.", "The remaining notes are on the crystal's structure and ground state.", "r²SCAN can make the volume of a compound of divalent Eu 5% too small.", "r²SCAN puts europium's filled 4f states too high, so the real gap may be much wider than r²SCAN's.", "r²SCAN+rVV10 can choose the wrong magnetic order, or give one to a crystal that really has none."], "caution": "The crystal's structure or ground state is in some doubt; see the notes after the results.", "values": {"anisotropy_constant_MJ_per_m3": 1.19, "anisotropy_energy_meV_per_magnetic_atom": 0.86, "easy_axis": "c", "direction_is_clear_of_the_known_error": true, "anisotropy_field_T": 4.3, "magnetic_hardness_parameter": 1.74, "bound_on_the_energy_product_kJ_per_m3": 99, "spin_magnetisation_T": 0.71, "orbital_moments_μB": {"spins along c": {"Eu": -0.021}, "spins along a": {"Eu": -0.003}}}, "structure": {"cell": {"a": 8.03, "c": 14.343}, "sites": [["Cs", "4a", 0, 0, 0.25], ["Eu", "8h", 0.1579, 0.6579, 0], ["Cl", "4c", 0, 0, 0], ["Cl", "16l", 0.146, 0.646, 0.3759]], "relaxed_in": "r²SCAN+rVV10", "starting_structure": "a calculated one, made by putting other elements into a structure from the Materials Project or the Crystallography Open Database and relaxing it with the learned potential PET-OMat"}, "ground_state": {"method": "r²SCAN+rVV10", "program": "dft", "energy_above_hull_meV_per_atom": 0, "magnetic_order": "ferromagnetic", "kind_of_order_is_decided_in_this_method": false}, "notes_on_the_results": {"notes": ["Spin–orbit coupling is added to the collinear state by second variation, and then self-consistently. In r²SCAN the spin moments within atomic spheres are Eu 6.86 μB. Without spin–orbit coupling, and on a rough k-mesh, the gap is about 1.2 eV. With the coupling, the narrowest in the self-consistent runs is 0.88 eV.", "The easy axis is c. Spins at right angles to it, along a, cost 0.86 meV per magnetic atom more, so K = 1.19 MJ/m³.", "In meV per magnetic atom, the energy along a less that along c is made of +0.93 from spin–orbit coupling in second variation, +0.07 from making it self-consistent and −0.14 from the dipolar fields between the atoms (without a sample's shape). Half the change in each element's spin–orbit energy is Cs +0.00, Eu +0.97, Cl +0.00. That splits what two elements cause together equally between them, and would add up to the first part if second order were exact.", "Orbital moments are means over a site's atoms, projected on orthogonalised (Löwdin) atomic orbitals, in second variation, and positive where parallel to the atom's spin.", "The dipolar part is summed over the spin density of the run without spin–orbit coupling. It leaves out each atom's field on itself, taking an atom to be all the points that lie nearest to it.", "In its projected form, r²SCAN sees the spin density only along the direction that is being tested, so a tilt of the spins away from that direction has no exchange field. Symmetry lets the spins cant when they lie along some of these directions. The projected form leaves out the energy of that canting, which can exceed the whole anisotropy, and reverse its sign. Second variation in the multicollinear form, which includes canting but can also give an ion a false anisotropy, above all one of spin ½, would make the whole energy along a less that along c +0.86 meV per magnetic atom, in place of +0.86.", "The finest k-mesh has 216 points, with a smearing of 0.05 eV. The directions are compared by their free energies at that smearing. The PAW data and the cutoff, of 396 eV, are the defaults of the DFT code.", "The remaining notes are on the crystal's structure and ground state.", "The magnetic order is undecided, since the lowest states are too close to rank with confidence."]}, "run_times": {"this_property": ["r²SCAN single point (16 atoms, 3×3×3 k-mesh, spin-polarised): 10 s on 16 vCPUs (Intel Xeon).", "NumPy and SciPy, dipolar sum over the spin density: 6 s on 16 vCPUs (Intel Xeon).", "r²SCAN single point with force-theorem magnetic anisotropy, continued from the converged state (16 atoms, 3×3×3 k-mesh, 6×6×6 k-mesh for the non-self-consistent bands, spin-polarised): 60 s on 16 vCPUs (Intel Xeon).", "r²SCAN+SOC single point, 2 runs (16 atoms, 6×6×6 k-mesh, non-collinear): 68 s to 1.7 min each on 16 vCPUs (Intel Xeon).", "r²SCAN single point with force-theorem magnetic anisotropy (16 atoms, 3×3×3 k-mesh, 6×6×6 k-mesh for the non-self-consistent bands, spin-polarised): 1.9 min on 16 vCPUs (Intel Xeon).", "Together these used 96 vCPU-minutes."]}}